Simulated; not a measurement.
{"material": "amorphous Sc₀.₇Er₀.₃O₁.₅ on GaN", "family": "amorphous insulators on GaN and silicon carbide", "design": {"channel": "GaN", "host": "Sc", "guest": "Er", "share": 0.3, "nitrogen": 0}, "what": "one periodic stack of amorphous Sc₀.₇Er₀.₃O₁.₅ and GaN(0001), with two interfaces", "formula": "Er13Ga120Sc31H18N120O75", "method": "Quenched from the melt with the learned potential PET-MAD, and partly relaxed in r²SCAN (our DFT code) with the channel's inner planes held. The barriers use this stack's line-up, HSE06 edges for the channel, and dielectric-dependent PBE0 edges for the vibrating glass. The channel is two mirrored halves, whose backs are capped with hydrogen and face each other across a gap.", "check_against_measurements": {"summary": "Barriers for holes were compared with 18 photoemission values from three groups, mostly of simple oxides on GaN. A change of insulator within one group's values was 0.63 eV off, against 1.03 eV for predicting no change, but among the metal oxides alone it was hardly better than predicting no change. Barriers for electrons failed the same check (1.6 eV off, no better than no change), and oxynitrides, the interface's own dipole and the other properties are unchecked.", "properties": {"barrier for holes": {"bar": "missed, with an error in a change of 0.63 eV, where 0.5 was allowed and predicting no change gives 1.03", "least_change_taken_as_resolved": "0.65 eV"}}, "failed": {"barrier for electrons": "an error in a change of 1.63 eV, against a bar of 0.50 and 1.60 for predicting no change"}}, "known_limit": "Against 12 measured cases on GaN and SiC, ten of this method's conduction edges were within about 0.8 eV, as often high as low. MgO's was about 3 eV too low, and that of an oxide of Al and Ti 1.5 eV too high. So a change in the barrier for electrons between insulators was no better than predicting none. Where our DFT code holds a lanthanide's 4f shell in the core, it uses pslibrary's PAW files with an added f projector. That projector was set by agreement with VASP, so a repeat in VASP isn't wholly independent.", "caveats": ["The learned potential treated Er as Y. DFT has Er with its 4f shell in the core, so the edges leave out any 4f levels.", "By our own rule, a cell is partly crystallised if its cations' strongest Bragg peak is over half a perfect crystal's. Glassy ones have 0.15 to 0.4 of it, and some lie between.", "The hybrid's gaps of these glasses can miss those of real films by about 2 eV either way. Silica's is 9.9 eV against a measured 8.9 (Afanas'ev and Stesmans, 2000), and MgO's barriers on GaN are 2.3 eV for holes and 0.1 for electrons, against a measured 1.2 and 2.8 (Supardan and colleagues, 2019)."], "quench_ps": 13.8, "partly_crystallised": false, "strongest_bragg_peak_of_the_cations": 0.367, "barriers_ev": {"electrons": 1.894, "holes": 0.811}, "r2scan_gap_at_one_k_point_ev": 2.098, "largest_force_left_ev_angstrom": 0.065, "structure_from_learned_potential": {"lattice_angstrom": [[9.567, 5.524, 0.0], [-9.567, 5.524, 0.0], [0.0, 0.0, 46.552]], "sites_fractional": [["Ga", 0.9949, 0.4955, 0.6033], ["Ga", 0.1567, 0.8241, 0.6012], ["Ga", 0.997, 0.9964, 0.6036], ["Ga", 0.1652, 0.3342, 0.6028], ["Ga", 0.3314, 0.665, 0.6023], ["Ga", 0.3318, 0.1716, 0.6018], ["Ga", 0.4983, 0.5013, 0.6025], ["Ga", 0.6651, 0.8326, 0.6026], ["Ga", 0.5028, 0.999, 0.6018], ["Ga", 0.6644, 0.3316, 0.6043], ["Ga", 0.8305, 0.6646, 0.6026], ["Ga", 0.8323, 0.1656, 0.6043], ["N", 0.1626, 0.6607, 0.5886], ["N", 0.3302, 0.9982, 0.5906], ["N", 0.1626, 0.1653, 0.5893], ["N", 0.3315, 0.4982, 0.5884], ["N", 0.4984, 0.8311, 0.5886], ["N", 0.501, 0.3348, 0.589], ["N", 0.6653, 0.6668, 0.5889], ["N", 0.8314, 0.9997, 0.5895], ["N", 0.6672, 0.1677, 0.5893], ["N", 0.8299, 0.4975, 0.5894], ["N", 0.9957, 0.8318, 0.5881], ["N", 0.9963, 0.331, 0.5892], ["Ga", 0.1661, 0.6653, 0.5468], ["Ga", 0.333, 0.9998, 0.5474], ["Ga", 0.1657, 0.1664, 0.5472], ["Ga", 0.3331, 0.4995, 0.5468], ["Ga", 0.4999, 0.8327, 0.5468], ["Ga", 0.501, 0.334, 0.5471], ["Ga", 0.6667, 0.6668, 0.547], ["Ga", 0.8333, 0.0004, 0.5474], ["Ga", 0.6676, 0.1675, 0.5472], ["Ga", 0.8329, 0.4995, 0.5473], ["Ga", 0.9991, 0.8334, 0.5467], ["Ga", 0.9993, 0.3329, 0.5473], ["N", 0.0, 0.5, 0.5332], ["N", 0.1667, 0.8333, 0.5332], ["N", 0.0, 0.0, 0.5332], ["N", 0.1667, 0.3333, 0.5332], ["N", 0.3333, 0.6667, 0.5332], ["N", 0.3333, 0.1667, 0.5332], ["N", 0.5, 0.5, 0.5332], ["N", 0.6667, 0.8333, 0.5332], ["N", 0.5, 0.0, 0.5332], ["N", 0.6667, 0.3333, 0.5332], ["N", 0.8333, 0.6667, 0.5332], ["N", 0.8333, 0.1667, 0.5332], ["Ga", 0.0, 0.5, 0.4911], ["Ga", 0.1667, 0.8333, 0.4911], ["Ga", 0.0, 0.0, 0.4911], ["Ga", 0.1667, 0.3333, 0.4911], ["Ga", 0.3333, 0.6667, 0.4911], ["Ga", 0.3333, 0.1667, 0.4911], ["Ga", 0.5, 0.5, 0.4911], ["Ga", 0.6667, 0.8333, 0.4911], ["Ga", 0.5, 0.0, 0.4911], ["Ga", 0.6667, 0.3333, 0.4911], ["Ga", 0.8333, 0.6667, 0.4911], ["Ga", 0.8333, 0.1667, 0.4911], ["N", 0.1667, 0.6667, 0.4774], ["N", 0.3333, 1.0, 0.4774], ["N", 0.1667, 0.1667, 0.4774], ["N", 0.3333, 0.5, 0.4774], ["N", 0.5, 0.8333, 0.4774], ["N", 0.5, 0.3333, 0.4774], ["N", 0.6667, 0.6667, 0.4774], ["N", 0.8333, 1.0, 0.4774], ["N", 0.6667, 0.1667, 0.4774], ["N", 0.8333, 0.5, 0.4774], ["N", 0.0, 0.8333, 0.4774], ["N", 1.0, 0.3333, 0.4774], ["Ga", 0.1667, 0.6667, 0.4353], ["Ga", 0.3333, 1.0, 0.4353], ["Ga", 0.1667, 0.1667, 0.4353], ["Ga", 0.3333, 0.5, 0.4353], ["Ga", 0.5, 0.8333, 0.4353], ["Ga", 0.5, 0.3333, 0.4353], ["Ga", 0.6667, 0.6667, 0.4353], ["Ga", 0.8333, 1.0, 0.4353], ["Ga", 0.6667, 0.1667, 0.4353], ["Ga", 0.8333, 0.5, 0.4353], ["Ga", 0.0, 0.8333, 0.4353], ["Ga", 1.0, 0.3333, 0.4353], ["N", 0.0, 0.5, 0.4216], ["N", 0.1667, 0.8333, 0.4216], ["N", 0.0, 0.0, 0.4216], ["N", 0.1667, 0.3333, 0.4216], ["N", 0.3333, 0.6667, 0.4216], ["N", 0.3333, 0.1667, 0.4216], ["N", 0.5, 0.5, 0.4216], ["N", 0.6667, 0.8333, 0.4216], ["N", 0.5, 0.0, 0.4216], ["N", 0.6667, 0.3333, 0.4216], ["N", 0.8333, 0.6667, 0.4216], ["N", 0.8333, 0.1667, 0.4216], ["Ga", 0.0, 0.5, 0.3796], ["Ga", 0.1667, 0.8333, 0.3796], ["Ga", 0.0, 0.0, 0.3796], ["Ga", 0.1667, 0.3333, 0.3796], ["Ga", 0.3333, 0.6667, 0.3796], ["Ga", 0.3333, 0.1667, 0.3796], ["Ga", 0.5, 0.5, 0.3796], ["Ga", 0.6667, 0.8333, 0.3796], ["Ga", 0.5, 0.0, 0.3796], ["Ga", 0.6667, 0.3333, 0.3796], ["Ga", 0.8333, 0.6667, 0.3796], ["Ga", 0.8333, 0.1667, 0.3796], ["N", 0.1667, 0.6667, 0.3658], ["N", 0.3333, 1.0, 0.3658], ["N", 0.1667, 0.1667, 0.3658], ["N", 0.3333, 0.5, 0.3658], ["N", 0.5, 0.8333, 0.3658], ["N", 0.5, 0.3333, 0.3658], ["N", 0.6667, 0.6667, 0.3658], ["N", 0.8333, 1.0, 0.3658], ["N", 0.6667, 0.1667, 0.3658], ["N", 0.8333, 0.5, 0.3658], ["N", 0.0, 0.8333, 0.3658], ["N", 1.0, 0.3333, 0.3658], ["H", 0.3333, 1.0, 0.3439], ["H", 0.1667, 0.1667, 0.3439], ["H", 0.3333, 0.5, 0.3439], ["H", 0.5, 0.8333, 0.3439], ["H", 0.6667, 0.6667, 0.3439], ["H", 0.6667, 0.1667, 0.3439], ["H", 0.8333, 0.5, 0.3439], ["H", 0.0, 0.8333, 0.3439], ["H", 1.0, 0.3333, 0.3439], ["Ga", 0.0071, 0.508, 0.9973], ["Ga", 0.1718, 0.8407, 0.0002], ["Ga", 0.0015, 0.0055, 0.0085], ["Ga", 0.1685, 0.3414, 0.9979], ["Ga", 0.3368, 0.6741, 0.0013], ["Ga", 0.3406, 0.1756, 0.0014], ["Ga", 0.5027, 0.505, 0.0007], ["Ga", 0.6701, 0.833, 0.0002], ["Ga", 0.5056, 0.0061, 0.001], ["Ga", 0.6694, 0.3433, 0.9969], ["Ga", 0.8354, 0.6693, 0.9969], ["Ga", 0.8369, 0.1749, 0.0024], ["N", 0.1679, 0.673, 0.0138], ["N", 0.3376, 0.0062, 0.0142], ["N", 0.17, 0.1744, 0.0131], ["N", 0.3339, 0.5035, 0.0139], ["N", 0.5058, 0.8389, 0.0143], ["N", 0.5055, 0.3403, 0.0145], ["N", 0.672, 0.6689, 0.0136], ["N", 0.8344, 0.0045, 0.0153], ["N", 0.6698, 0.1769, 0.0135], ["N", 0.8391, 0.5054, 0.012], ["N", 0.0021, 0.8375, 0.0134], ["N", 0.0051, 0.342, 0.0134], ["Ga", 0.1661, 0.6665, 0.0556], ["Ga", 0.334, 0.0003, 0.056], ["Ga", 0.1694, 0.1703, 0.0565], ["Ga", 0.3335, 0.5003, 0.0556], ["Ga", 0.5006, 0.8339, 0.056], ["Ga", 0.5023, 0.3349, 0.0559], ["Ga", 0.6678, 0.6666, 0.0555], ["Ga", 0.8312, 0.0, 0.0573], ["Ga", 0.6665, 0.1689, 0.0556], ["Ga", 0.8341, 0.5001, 0.0544], ["Ga", 0.9997, 0.8309, 0.0563], ["Ga", 0.0017, 0.3358, 0.0554], ["N", 0.0, 0.5, 0.0695], ["N", 0.1667, 0.8333, 0.0695], ["N", 0.0, 0.0, 0.0695], ["N", 0.1667, 0.3333, 0.0695], ["N", 0.3333, 0.6667, 0.0695], ["N", 0.3333, 0.1667, 0.0695], ["N", 0.5, 0.5, 0.0695], ["N", 0.6667, 0.8333, 0.0695], ["N", 0.5, 0.0, 0.0695], ["N", 0.6667, 0.3333, 0.0695], ["N", 0.8333, 0.6667, 0.0695], ["N", 0.8333, 0.1667, 0.0695], ["Ga", 0.0, 0.5, 0.1116], ["Ga", 0.1667, 0.8333, 0.1116], ["Ga", 0.0, 0.0, 0.1116], ["Ga", 0.1667, 0.3333, 0.1116], ["Ga", 0.3333, 0.6667, 0.1116], ["Ga", 0.3333, 0.1667, 0.1116], ["Ga", 0.5, 0.5, 0.1116], ["Ga", 0.6667, 0.8333, 0.1116], ["Ga", 0.5, 0.0, 0.1116], ["Ga", 0.6667, 0.3333, 0.1116], ["Ga", 0.8333, 0.6667, 0.1116], ["Ga", 0.8333, 0.1667, 0.1116], ["N", 0.1667, 0.6667, 0.1253], ["N", 0.3333, 1.0, 0.1253], ["N", 0.1667, 0.1667, 0.1253], ["N", 0.3333, 0.5, 0.1253], ["N", 0.5, 0.8333, 0.1253], ["N", 0.5, 0.3333, 0.1253], ["N", 0.6667, 0.6667, 0.1253], ["N", 0.8333, 1.0, 0.1253], ["N", 0.6667, 0.1667, 0.1253], ["N", 0.8333, 0.5, 0.1253], ["N", 0.0, 0.8333, 0.1253], ["N", 1.0, 0.3333, 0.1253], ["Ga", 0.1667, 0.6667, 0.1674], ["Ga", 0.3333, 1.0, 0.1674], ["Ga", 0.1667, 0.1667, 0.1674], ["Ga", 0.3333, 0.5, 0.1674], ["Ga", 0.5, 0.8333, 0.1674], ["Ga", 0.5, 0.3333, 0.1674], ["Ga", 0.6667, 0.6667, 0.1674], ["Ga", 0.8333, 1.0, 0.1674], ["Ga", 0.6667, 0.1667, 0.1674], ["Ga", 0.8333, 0.5, 0.1674], ["Ga", 0.0, 0.8333, 0.1674], ["Ga", 1.0, 0.3333, 0.1674], ["N", 0.0, 0.5, 0.1811], ["N", 0.1667, 0.8333, 0.1811], ["N", 0.0, 0.0, 0.1811], ["N", 0.1667, 0.3333, 0.1811], ["N", 0.3333, 0.6667, 0.1811], ["N", 0.3333, 0.1667, 0.1811], ["N", 0.5, 0.5, 0.1811], ["N", 0.6667, 0.8333, 0.1811], ["N", 0.5, 0.0, 0.1811], ["N", 0.6667, 0.3333, 0.1811], ["N", 0.8333, 0.6667, 0.1811], ["N", 0.8333, 0.1667, 0.1811], ["Ga", 0.0, 0.5, 0.2232], ["Ga", 0.1667, 0.8333, 0.2232], ["Ga", 0.0, 0.0, 0.2232], ["Ga", 0.1667, 0.3333, 0.2232], ["Ga", 0.3333, 0.6667, 0.2232], ["Ga", 0.3333, 0.1667, 0.2232], ["Ga", 0.5, 0.5, 0.2232], ["Ga", 0.6667, 0.8333, 0.2232], ["Ga", 0.5, 0.0, 0.2232], ["Ga", 0.6667, 0.3333, 0.2232], ["Ga", 0.8333, 0.6667, 0.2232], ["Ga", 0.8333, 0.1667, 0.2232], ["N", 0.1667, 0.6667, 0.2369], ["N", 0.3333, 1.0, 0.2369], ["N", 0.1667, 0.1667, 0.2369], ["N", 0.3333, 0.5, 0.2369], ["N", 0.5, 0.8333, 0.2369], ["N", 0.5, 0.3333, 0.2369], ["N", 0.6667, 0.6667, 0.2369], ["N", 0.8333, 1.0, 0.2369], ["N", 0.6667, 0.1667, 0.2369], ["N", 0.8333, 0.5, 0.2369], ["N", 0.0, 0.8333, 0.2369], ["N", 1.0, 0.3333, 0.2369], ["H", 0.3333, 1.0, 0.2588], ["H", 0.1667, 0.1667, 0.2588], ["H", 0.3333, 0.5, 0.2588], ["H", 0.5, 0.8333, 0.2588], ["H", 0.6667, 0.6667, 0.2588], ["H", 0.6667, 0.1667, 0.2588], ["H", 0.8333, 0.5, 0.2588], ["H", 0.0, 0.8333, 0.2588], ["H", 1.0, 0.3333, 0.2588], ["Er", 0.808, 0.3942, 0.7881], ["O", 0.9719, 0.8841, 0.8008], ["Sc", 0.9952, 0.7256, 0.8731], ["Sc", 0.9936, 0.9475, 0.7224], ["O", 0.1737, 0.451, 0.7529], ["O", 0.946, 0.7828, 0.6961], ["Er", 0.0118, 0.4955, 0.7284], ["Er", 0.7911, 0.923, 0.8745], ["Sc", 0.8301, 0.158, 0.7244], ["O", 0.3569, 0.2809, 0.7661], ["O", 0.3108, 0.63, 0.9071], ["O", 0.5551, 0.7298, 0.8677], ["O", 0.6627, 0.8301, 0.6432], ["O", 0.9944, 0.433, 0.8161], ["Sc", 0.8214, 0.8157, 0.665], ["O", 0.1607, 0.3488, 0.9577], ["Sc", 0.4642, 0.2024, 0.7867], ["O", 0.3793, 0.4131, 0.9083], ["O", 0.4313, 0.2957, 0.7027], ["O", 0.8662, 0.6876, 0.9582], ["O", 0.5257, 0.5577, 0.7446], ["O", 0.6579, 0.3273, 0.6448], ["O", 0.1534, 0.3398, 0.6421], ["O", 0.6128, 0.405, 0.796], ["O", 0.6436, 0.1719, 0.7963], ["O", 0.1395, 0.736, 0.8055], ["Sc", 0.6378, 0.0653, 0.83], ["O", 0.9068, 0.5214, 0.8735], ["Sc", 0.9574, 0.3861, 0.8585], ["O", 0.3322, 0.6519, 0.6416], ["O", 0.3417, 0.1845, 0.642], ["Sc", 0.1271, 0.1737, 0.8886], ["O", 0.4555, 0.8024, 0.751], ["Sc", 0.5211, 0.7446, 0.825], ["O", 0.8405, 0.4965, 0.6958], ["Sc", 0.4848, 0.3459, 0.9365], ["Sc", 0.8024, 0.8819, 0.7882], ["O", 0.8517, 0.3056, 0.7507], ["Er", 0.3095, 0.3928, 0.7284], ["O", 0.8389, 0.1627, 0.9633], ["Sc", 0.5066, 0.5003, 0.7853], ["O", 0.3341, 0.0589, 0.8135], ["O", 0.197, 0.0456, 0.912], ["Er", 0.0304, 0.1667, 0.6703], ["O", 0.0439, 0.7134, 0.9136], ["Er", 0.1384, 0.0463, 0.8265], ["O", 0.6669, 0.3801, 0.9576], ["O", 0.1373, 0.6386, 0.6911], ["O", 0.9835, 0.4881, 0.6438], ["Er", 0.3205, 0.9894, 0.6562], ["O", 0.0234, 0.5168, 0.9567], ["O", 0.5005, 0.5049, 0.6423], ["Er", 0.6205, 0.7809, 0.73], ["Er", 0.8597, 0.5074, 0.9303], ["Er", 0.9926, 0.8751, 0.9313], ["O", 0.4781, 0.8914, 0.8071], ["Sc", 0.7821, 0.6169, 0.7207], ["O", 0.8804, 0.5789, 0.7563], ["Sc", 0.3578, 0.0293, 0.9408], ["O", 0.8764, 0.7953, 0.8908], ["O", 0.7701, 0.2133, 0.8568], ["O", 0.3586, 0.1899, 0.9621], ["O", 0.3221, 0.7133, 0.8498], ["O", 0.7262, 0.9415, 0.8281], ["Er", 0.3319, 0.5079, 0.8701], ["Sc", 0.652, 0.9924, 0.6674], ["Sc", 0.2997, 0.8672, 0.8281], ["O", 0.4852, 0.0156, 0.8616], ["O", 0.9834, 0.322, 0.6949], ["Sc", 0.5539, 0.9901, 0.7682], ["O", 0.6959, 0.15, 0.6957], ["Sc", 0.8123, 0.323, 0.6694], ["O", 0.5165, 0.8271, 0.6926], ["O", 0.6361, 0.7062, 0.7963], ["O", 0.1871, 0.8639, 0.9606], ["Sc", 0.3184, 0.1162, 0.728], ["O", 0.2812, 0.1992, 0.8612], ["O", 0.826, 0.1621, 0.6446], ["O", 0.1373, 0.95, 0.7479], ["O", 0.9523, 0.081, 0.9175], ["O", 0.8424, 0.6747, 0.642], ["O", 0.1393, 0.1513, 0.7112], ["Sc", 0.9894, 0.6591, 0.6669], ["O", 0.4521, 0.0824, 0.7526], ["Sc", 0.9776, 0.2653, 0.933], ["O", 0.9985, 0.0631, 0.8576], ["Sc", 0.2076, 0.7112, 0.9344], ["O", 0.7404, 0.9968, 0.7566], ["Sc", 0.3311, 0.0671, 0.8793], ["O", 0.8288, 0.8039, 0.7466], ["O", 0.5165, 0.0123, 0.9611], ["Sc", 0.4988, 0.3471, 0.6633], ["Sc", 0.6557, 0.1657, 0.8926], ["O", 0.3368, 0.8888, 0.9108], ["O", 0.3721, 0.5376, 0.8152], ["O", 0.4838, 0.4978, 0.9615], ["O", 0.1681, 0.8993, 0.8566], ["Er", 0.3159, 0.7929, 0.7176], ["Sc", 0.0479, 0.7731, 0.7716], ["O", 0.1064, 0.3545, 0.8816], ["Sc", 0.4378, 0.8206, 0.885], ["O", 0.842, 0.9903, 0.6966], ["Sc", 0.1717, 0.5073, 0.6649], ["O", 0.8307, 0.2986, 0.9138], ["O", 0.329, 0.674, 0.9623], ["O", 0.6945, 0.8472, 0.9616], ["O", 0.6464, 0.9783, 0.9018], ["O", 0.5073, 0.9947, 0.6416], ["O", 0.6632, 0.6711, 0.6926], ["O", 0.4969, 0.1925, 0.9092], ["O", 0.1426, 0.8072, 0.6407], ["O", 0.983, 0.9867, 0.6433], ["Er", 0.1973, 0.5703, 0.7911], ["O", 0.1582, 0.6896, 0.7518], ["Sc", 0.4888, 0.6548, 0.6667], ["Sc", 0.6785, 0.9937, 0.9448], ["Sc", 0.3365, 0.5159, 0.9402], ["O", 0.3248, 0.5267, 0.6921], ["O", 0.3106, 0.9726, 0.7005]]}, "structure_after_r2scan": {"lattice_angstrom": [[9.567, 5.524, 0.0], [-9.567, 5.524, 0.0], [0.0, 0.0, 46.552]], "sites_fractional": [["Ga", 0.9947, 0.4929, 0.6032], ["Ga", 0.1574, 0.8225, 0.6015], ["Ga", 0.9963, 0.9938, 0.6037], ["Ga", 0.1642, 0.3303, 0.603], ["Ga", 0.3306, 0.6614, 0.6027], ["Ga", 0.3316, 0.1677, 0.6019], ["Ga", 0.4977, 0.4977, 0.6025], ["Ga", 0.6642, 0.8291, 0.6028], ["Ga", 0.5023, 0.9961, 0.6021], ["Ga", 0.6638, 0.3291, 0.6044], ["Ga", 0.8309, 0.6623, 0.6026], ["Ga", 0.8319, 0.1625, 0.6044], ["N", 0.1626, 0.6588, 0.5888], ["N", 0.3305, 0.9955, 0.5904], ["N", 0.1626, 0.1622, 0.5894], ["N", 0.3308, 0.4951, 0.5886], ["N", 0.4978, 0.8281, 0.5888], ["N", 0.5003, 0.3318, 0.589], ["N", 0.6651, 0.664, 0.589], ["N", 0.8306, 0.9967, 0.5895], ["N", 0.6668, 0.165, 0.5895], ["N", 0.8296, 0.4949, 0.5895], ["N", 0.9963, 0.8298, 0.5883], ["N", 0.996, 0.3283, 0.5892], ["Ga", 0.1661, 0.6651, 0.547], ["Ga", 0.3331, 0.9995, 0.5475], ["Ga", 0.1657, 0.1661, 0.5473], ["Ga", 0.3329, 0.4992, 0.547], ["Ga", 0.4998, 0.8324, 0.547], ["Ga", 0.5009, 0.3337, 0.5471], ["Ga", 0.6666, 0.6665, 0.5471], ["Ga", 0.8331, 0.0, 0.5475], ["Ga", 0.6675, 0.1672, 0.5475], ["Ga", 0.8328, 0.4992, 0.5474], ["Ga", 0.9992, 0.8333, 0.5468], ["Ga", 0.9992, 0.3326, 0.5474], ["N", 0.0, 0.5, 0.5332], ["N", 0.1667, 0.8333, 0.5332], ["N", 0.0, 0.0, 0.5332], ["N", 0.1667, 0.3333, 0.5332], ["N", 0.3333, 0.6667, 0.5332], ["N", 0.3333, 0.1667, 0.5332], ["N", 0.5, 0.5, 0.5332], ["N", 0.6667, 0.8333, 0.5332], ["N", 0.5, 0.0, 0.5332], ["N", 0.6667, 0.3333, 0.5332], ["N", 0.8333, 0.6667, 0.5332], ["N", 0.8333, 0.1667, 0.5332], ["Ga", 0.0, 0.5, 0.4911], ["Ga", 0.1667, 0.8333, 0.4911], ["Ga", 0.0, 0.0, 0.4911], ["Ga", 0.1667, 0.3333, 0.4911], ["Ga", 0.3333, 0.6667, 0.4911], ["Ga", 0.3333, 0.1667, 0.4911], ["Ga", 0.5, 0.5, 0.4911], ["Ga", 0.6667, 0.8333, 0.4911], ["Ga", 0.5, 0.0, 0.4911], ["Ga", 0.6667, 0.3333, 0.4911], ["Ga", 0.8333, 0.6667, 0.4911], ["Ga", 0.8333, 0.1667, 0.4911], ["N", 0.1667, 0.6667, 0.4774], ["N", 0.3333, 1.0, 0.4774], ["N", 0.1667, 0.1667, 0.4774], ["N", 0.3333, 0.5, 0.4774], ["N", 0.5, 0.8333, 0.4774], ["N", 0.5, 0.3333, 0.4774], ["N", 0.6667, 0.6667, 0.4774], ["N", 0.8333, 1.0, 0.4774], ["N", 0.6667, 0.1667, 0.4774], ["N", 0.8333, 0.5, 0.4774], ["N", 0.0, 0.8333, 0.4774], ["N", 1.0, 0.3333, 0.4774], ["Ga", 0.1667, 0.6667, 0.4353], ["Ga", 0.3333, 1.0, 0.4353], ["Ga", 0.1667, 0.1667, 0.4353], ["Ga", 0.3333, 0.5, 0.4353], ["Ga", 0.5, 0.8333, 0.4353], ["Ga", 0.5, 0.3333, 0.4353], ["Ga", 0.6667, 0.6667, 0.4353], ["Ga", 0.8333, 1.0, 0.4353], ["Ga", 0.6667, 0.1667, 0.4353], ["Ga", 0.8333, 0.5, 0.4353], ["Ga", 0.0, 0.8333, 0.4353], ["Ga", 1.0, 0.3333, 0.4353], ["N", 0.0, 0.5, 0.4216], ["N", 0.1667, 0.8333, 0.4216], ["N", 0.0, 0.0, 0.4216], ["N", 0.1667, 0.3333, 0.4216], ["N", 0.3333, 0.6667, 0.4216], ["N", 0.3333, 0.1667, 0.4216], ["N", 0.5, 0.5, 0.4216], ["N", 0.6667, 0.8333, 0.4216], ["N", 0.5, 0.0, 0.4216], ["N", 0.6667, 0.3333, 0.4216], ["N", 0.8333, 0.6667, 0.4216], ["N", 0.8333, 0.1667, 0.4216], ["Ga", 0.0, 0.5, 0.3796], ["Ga", 0.1667, 0.8333, 0.3796], ["Ga", 0.0, 0.0, 0.3796], ["Ga", 0.1667, 0.3333, 0.3796], ["Ga", 0.3333, 0.6667, 0.3796], ["Ga", 0.3333, 0.1667, 0.3796], ["Ga", 0.5, 0.5, 0.3796], ["Ga", 0.6667, 0.8333, 0.3796], ["Ga", 0.5, 0.0, 0.3796], ["Ga", 0.6667, 0.3333, 0.3796], ["Ga", 0.8333, 0.6667, 0.3796], ["Ga", 0.8333, 0.1667, 0.3796], ["N", 0.1667, 0.6667, 0.3658], ["N", 0.3333, 1.0, 0.3658], ["N", 0.1667, 0.1667, 0.3658], ["N", 0.3333, 0.5, 0.3658], ["N", 0.5, 0.8333, 0.3658], ["N", 0.5, 0.3333, 0.3658], ["N", 0.6667, 0.6667, 0.3658], ["N", 0.8333, 1.0, 0.3658], ["N", 0.6667, 0.1667, 0.3658], ["N", 0.8333, 0.5, 0.3658], ["N", 0.0, 0.8333, 0.3658], ["N", 1.0, 0.3333, 0.3658], ["H", 0.3333, 1.0, 0.3439], ["H", 0.1667, 0.1667, 0.3439], ["H", 0.3333, 0.5, 0.3439], ["H", 0.5, 0.8333, 0.3439], ["H", 0.6667, 0.6667, 0.3439], ["H", 0.6667, 0.1667, 0.3439], ["H", 0.8333, 0.5, 0.3439], ["H", 0.0, 0.8333, 0.3439], ["H", 1.0, 0.3333, 0.3439], ["Ga", 0.0055, 0.5056, 0.9971], ["Ga", 0.1705, 0.8385, 0.9996], ["Ga", 0.0003, 0.0038, 0.0082], ["Ga", 0.1671, 0.3392, 0.9977], ["Ga", 0.3358, 0.6719, 0.0008], ["Ga", 0.3396, 0.1736, 0.0007], ["Ga", 0.5016, 0.5029, 0.9999], ["Ga", 0.6686, 0.8311, 0.0], ["Ga", 0.5044, 0.0042, 0.0006], ["Ga", 0.6685, 0.3419, 0.9964], ["Ga", 0.8349, 0.668, 0.9961], ["Ga", 0.836, 0.1724, 0.0021], ["N", 0.167, 0.6711, 0.0135], ["N", 0.3365, 0.0045, 0.0139], ["N", 0.1695, 0.173, 0.0129], ["N", 0.3332, 0.5017, 0.0136], ["N", 0.5043, 0.837, 0.0142], ["N", 0.5046, 0.3385, 0.014], ["N", 0.6711, 0.6669, 0.0132], ["N", 0.8331, 0.0024, 0.0153], ["N", 0.669, 0.1753, 0.0132], ["N", 0.838, 0.5039, 0.0118], ["N", 0.0015, 0.8359, 0.0132], ["N", 0.004, 0.3398, 0.0133], ["Ga", 0.166, 0.6663, 0.0553], ["Ga", 0.3339, 0.0003, 0.0557], ["Ga", 0.1694, 0.1703, 0.0562], ["Ga", 0.3335, 0.5002, 0.0553], ["Ga", 0.5003, 0.8337, 0.0558], ["Ga", 0.5022, 0.3348, 0.0555], ["Ga", 0.6676, 0.6662, 0.0551], ["Ga", 0.831, 0.9998, 0.0571], ["Ga", 0.6663, 0.1689, 0.0553], ["Ga", 0.8338, 0.5, 0.0541], ["Ga", 0.9996, 0.8306, 0.056], ["Ga", 0.0015, 0.3356, 0.0553], ["N", 0.0, 0.5, 0.0695], ["N", 0.1667, 0.8333, 0.0695], ["N", 0.0, 0.0, 0.0695], ["N", 0.1667, 0.3333, 0.0695], ["N", 0.3333, 0.6667, 0.0695], ["N", 0.3333, 0.1667, 0.0695], ["N", 0.5, 0.5, 0.0695], ["N", 0.6667, 0.8333, 0.0695], ["N", 0.5, 0.0, 0.0695], ["N", 0.6667, 0.3333, 0.0695], ["N", 0.8333, 0.6667, 0.0695], ["N", 0.8333, 0.1667, 0.0695], ["Ga", 0.0, 0.5, 0.1116], ["Ga", 0.1667, 0.8333, 0.1116], ["Ga", 0.0, 0.0, 0.1116], ["Ga", 0.1667, 0.3333, 0.1116], ["Ga", 0.3333, 0.6667, 0.1116], ["Ga", 0.3333, 0.1667, 0.1116], ["Ga", 0.5, 0.5, 0.1116], ["Ga", 0.6667, 0.8333, 0.1116], ["Ga", 0.5, 0.0, 0.1116], ["Ga", 0.6667, 0.3333, 0.1116], ["Ga", 0.8333, 0.6667, 0.1116], ["Ga", 0.8333, 0.1667, 0.1116], ["N", 0.1667, 0.6667, 0.1253], ["N", 0.3333, 1.0, 0.1253], ["N", 0.1667, 0.1667, 0.1253], ["N", 0.3333, 0.5, 0.1253], ["N", 0.5, 0.8333, 0.1253], ["N", 0.5, 0.3333, 0.1253], ["N", 0.6667, 0.6667, 0.1253], ["N", 0.8333, 1.0, 0.1253], ["N", 0.6667, 0.1667, 0.1253], ["N", 0.8333, 0.5, 0.1253], ["N", 0.0, 0.8333, 0.1253], ["N", 1.0, 0.3333, 0.1253], ["Ga", 0.1667, 0.6667, 0.1674], ["Ga", 0.3333, 1.0, 0.1674], ["Ga", 0.1667, 0.1667, 0.1674], ["Ga", 0.3333, 0.5, 0.1674], ["Ga", 0.5, 0.8333, 0.1674], ["Ga", 0.5, 0.3333, 0.1674], ["Ga", 0.6667, 0.6667, 0.1674], ["Ga", 0.8333, 1.0, 0.1674], ["Ga", 0.6667, 0.1667, 0.1674], ["Ga", 0.8333, 0.5, 0.1674], ["Ga", 0.0, 0.8333, 0.1674], ["Ga", 1.0, 0.3333, 0.1674], ["N", 0.0, 0.5, 0.1811], ["N", 0.1667, 0.8333, 0.1811], ["N", 0.0, 0.0, 0.1811], ["N", 0.1667, 0.3333, 0.1811], ["N", 0.3333, 0.6667, 0.1811], ["N", 0.3333, 0.1667, 0.1811], ["N", 0.5, 0.5, 0.1811], ["N", 0.6667, 0.8333, 0.1811], ["N", 0.5, 0.0, 0.1811], ["N", 0.6667, 0.3333, 0.1811], ["N", 0.8333, 0.6667, 0.1811], ["N", 0.8333, 0.1667, 0.1811], ["Ga", 0.0, 0.5, 0.2232], ["Ga", 0.1667, 0.8333, 0.2232], ["Ga", 0.0, 0.0, 0.2232], ["Ga", 0.1667, 0.3333, 0.2232], ["Ga", 0.3333, 0.6667, 0.2232], ["Ga", 0.3333, 0.1667, 0.2232], ["Ga", 0.5, 0.5, 0.2232], ["Ga", 0.6667, 0.8333, 0.2232], ["Ga", 0.5, 0.0, 0.2232], ["Ga", 0.6667, 0.3333, 0.2232], ["Ga", 0.8333, 0.6667, 0.2232], ["Ga", 0.8333, 0.1667, 0.2232], ["N", 0.1667, 0.6667, 0.2369], ["N", 0.3333, 1.0, 0.2369], ["N", 0.1667, 0.1667, 0.2369], ["N", 0.3333, 0.5, 0.2369], ["N", 0.5, 0.8333, 0.2369], ["N", 0.5, 0.3333, 0.2369], ["N", 0.6667, 0.6667, 0.2369], ["N", 0.8333, 1.0, 0.2369], ["N", 0.6667, 0.1667, 0.2369], ["N", 0.8333, 0.5, 0.2369], ["N", 0.0, 0.8333, 0.2369], ["N", 1.0, 0.3333, 0.2369], ["H", 0.3333, 1.0, 0.2588], ["H", 0.1667, 0.1667, 0.2588], ["H", 0.3333, 0.5, 0.2588], ["H", 0.5, 0.8333, 0.2588], ["H", 0.6667, 0.6667, 0.2588], ["H", 0.6667, 0.1667, 0.2588], ["H", 0.8333, 0.5, 0.2588], ["H", 0.0, 0.8333, 0.2588], ["H", 1.0, 0.3333, 0.2588], ["Er", 0.8008, 0.3819, 0.7864], ["O", 0.9691, 0.8696, 0.8002], ["Sc", 0.988, 0.7123, 0.8724], ["Sc", 0.9865, 0.9387, 0.7225], ["O", 0.1613, 0.4335, 0.752], ["O", 0.9438, 0.7755, 0.6958], ["Er", 0.0082, 0.4849, 0.7281], ["Er", 0.7878, 0.9142, 0.8741], ["Sc", 0.8262, 0.1476, 0.7242], ["O", 0.3499, 0.2654, 0.765], ["O", 0.3068, 0.622, 0.9067], ["O", 0.555, 0.7224, 0.8678], ["O", 0.6586, 0.8207, 0.6433], ["O", 0.9868, 0.4225, 0.8136], ["Sc", 0.8185, 0.8085, 0.6651], ["O", 0.1581, 0.344, 0.9575], ["Sc", 0.4586, 0.1894, 0.7864], ["O", 0.374, 0.4054, 0.9075], ["O", 0.42, 0.2811, 0.7025], ["O", 0.8667, 0.6834, 0.9576], ["O", 0.503, 0.5442, 0.7446], ["O", 0.6559, 0.3218, 0.6448], ["O", 0.1468, 0.3273, 0.6422], ["O", 0.6082, 0.3934, 0.7939], ["O", 0.6405, 0.1614, 0.7957], ["O", 0.1412, 0.7221, 0.8047], ["Sc", 0.6369, 0.0546, 0.8294], ["O", 0.9017, 0.5087, 0.8728], ["Sc", 0.9555, 0.3774, 0.8562], ["O", 0.3285, 0.6419, 0.6419], ["O", 0.3435, 0.1759, 0.6419], ["Sc", 0.1243, 0.166, 0.8871], ["O", 0.4493, 0.7899, 0.751], ["Sc", 0.5185, 0.7329, 0.8247], ["O", 0.8422, 0.4899, 0.6954], ["Sc", 0.4823, 0.3395, 0.9354], ["Sc", 0.798, 0.8673, 0.7879], ["O", 0.8441, 0.2957, 0.7496], ["Er", 0.2976, 0.3761, 0.7281], ["O", 0.8384, 0.1547, 0.9633], ["Sc", 0.4952, 0.4853, 0.7846], ["O", 0.3261, 0.0436, 0.8129], ["O", 0.1925, 0.0341, 0.9115], ["Er", 0.0215, 0.1574, 0.6704], ["O", 0.0383, 0.703, 0.913], ["Er", 0.1313, 0.0266, 0.8269], ["O", 0.6671, 0.3763, 0.9569], ["O", 0.1357, 0.6283, 0.6916], ["O", 0.983, 0.483, 0.6436], ["Er", 0.3222, 0.9844, 0.657], ["O", 0.0193, 0.511, 0.9566], ["O", 0.4984, 0.4966, 0.6421], ["Er", 0.6101, 0.7633, 0.7306], ["Er", 0.859, 0.4996, 0.9304], ["Er", 0.9912, 0.865, 0.9295], ["O", 0.4773, 0.8805, 0.8072], ["Sc", 0.7852, 0.6107, 0.7198], ["O", 0.8801, 0.568, 0.7556], ["Sc", 0.354, 0.0226, 0.9402], ["O", 0.873, 0.7874, 0.8898], ["O", 0.7697, 0.2035, 0.8563], ["O", 0.3564, 0.1847, 0.9615], ["O", 0.3219, 0.7035, 0.8504], ["O", 0.7246, 0.9285, 0.8279], ["Er", 0.3277, 0.5058, 0.8701], ["Sc", 0.6487, 0.9819, 0.668], ["Sc", 0.2974, 0.8545, 0.8277], ["O", 0.4832, 0.006, 0.8613], ["O", 0.9799, 0.3139, 0.6945], ["Sc", 0.5496, 0.9773, 0.7679], ["O", 0.693, 0.1418, 0.6955], ["Sc", 0.81, 0.3157, 0.6694], ["O", 0.5118, 0.8148, 0.6932], ["O", 0.6299, 0.6914, 0.7956], ["O", 0.1838, 0.8572, 0.96], ["Sc", 0.3137, 0.1037, 0.7281], ["O", 0.2753, 0.1828, 0.8603], ["O", 0.8242, 0.1548, 0.6447], ["O", 0.1301, 0.9357, 0.7468], ["O", 0.9511, 0.0744, 0.9164], ["O", 0.8436, 0.6701, 0.6419], ["O", 0.1283, 0.1419, 0.7111], ["Sc", 0.9917, 0.6541, 0.6668], ["O", 0.4464, 0.0689, 0.7526], ["Sc", 0.9747, 0.2564, 0.9327], ["O", 0.9935, 0.0492, 0.857], ["Sc", 0.2044, 0.7041, 0.9339], ["O", 0.7346, 0.982, 0.7559], ["Sc", 0.3268, 0.0541, 0.879], ["O", 0.8194, 0.79, 0.7459], ["O", 0.5143, 0.0084, 0.9609], ["Sc", 0.4952, 0.3395, 0.6637], ["Sc", 0.6553, 0.1603, 0.8918], ["O", 0.3339, 0.8809, 0.9105], ["O", 0.3627, 0.5272, 0.8143], ["O", 0.4814, 0.491, 0.9609], ["O", 0.162, 0.8838, 0.856], ["Er", 0.312, 0.7813, 0.7175], ["Sc", 0.047, 0.7601, 0.7713], ["O", 0.1064, 0.3485, 0.8786], ["Sc", 0.439, 0.8148, 0.885], ["O", 0.836, 0.9808, 0.6954], ["Sc", 0.1679, 0.4955, 0.6653], ["O", 0.8275, 0.2907, 0.9143], ["O", 0.3257, 0.6674, 0.9619], ["O", 0.6877, 0.8418, 0.9614], ["O", 0.6465, 0.9727, 0.9012], ["O", 0.5047, 0.9874, 0.6419], ["O", 0.659, 0.6596, 0.6931], ["O", 0.4928, 0.184, 0.9086], ["O", 0.1465, 0.8063, 0.6411], ["O", 0.9784, 0.9814, 0.6432], ["Er", 0.1902, 0.5553, 0.7896], ["O", 0.1557, 0.6757, 0.7512], ["Sc", 0.4845, 0.6437, 0.6673], ["Sc", 0.6753, 0.9895, 0.9444], ["Sc", 0.3343, 0.5093, 0.9398], ["O", 0.3202, 0.5105, 0.6919], ["O", 0.3089, 0.9598, 0.7006]]}, "definitions": "The barrier for holes is the channel's valence edge less the insulator's, and that for electrons is the insulator's conduction edge less the channel's. By our own rule, the glass's valence edge passes over one filled level for every 20 anions, which in oxides usually puts it 0.2 to 0.7 eV under the highest, and with nitrogen can put it further. Its conduction edge passes over up to as many empty levels that are spread over fewer than ten atoms.", "run_times": ["r²SCAN and HSE06 on the channel's crystal in our DFT code (4 atoms): 11 s on 16 vCPUs (Intel Xeon).", "melt, quench and vibrations of the glass with PET-MAD, 6 runs (100 atoms): 2,202 to 2,689 s each on 4 vCPUs (AMD EPYC).", "r²SCAN relaxation of the glass in our DFT code, 6 runs (100 atoms): 95 to 447 s each on 16 vCPUs (AMD EPYC, Intel Xeon).", "levels of the glass in our DFT code, once with HSE06 and twice with dielectric-dependent PBE0, 6 runs (100 atoms): 239 to 318 s each on 16 vCPUs (AMD EPYC).", "melt and quench of the insulator on the channel with PET-MAD, 10 runs (287 atoms): 1,365 to 4,571 s each on 16 vCPUs (AMD EPYC).", "r²SCAN relaxation of the stack in our DFT code, 10 runs (377 atoms): 403 to 1,712 s each on 16 vCPUs (AMD EPYC, Intel Xeon)."]}